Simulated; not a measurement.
{"formula": "SrCaNiWO6", "space_group": "Pc", "property": "effective masses", "method": {"name": "r²SCAN+U without spin–orbit coupling or phonons, as the bare bands' conductivity masses, averaged over each edge's carriers at 300 K", "program": "The DFT code and BoltzTraP2 26.3.1"}, "notes": ["A carrier's mass is the harmonic mean over directions.", "The distance to the next band is the least at one k-point, among the states within 0.1 eV of the edge.", "Spin–orbit coupling on its heavy atoms can change the masses markedly.", "The moments are held in their order, which a real crystal may have lost at 300 K. Another order, even of nearly the same energy, can halve or double a heavy mass.", "These masses can depend strongly on the U, and with the same U two codes differed by a quarter in one of our tests. Real carriers in such a crystal may hop as small polarons, which are left out.", "The remaining notes are on the crystal's structure and ground state.", "In our tests on oxides of divalent Mn or Ni, the gap in r²SCAN with a U was mostly too narrow, by up to 1.8 eV.", "With spin–orbit coupling a gap in r²SCAN+U is usually too narrow, so it needn't be nearer the real one than the gap without.", "r²SCAN+U can choose the wrong magnetic order, or give one to a crystal that really has none."], "caution": "Some of these results are doubtful; see the notes after them.", "values": {"electron_mass_mₑ": 6.1, "electron_masses_by_direction_mₑ": {"at 17° from the normal to the ab plane": 4.6, "along b": 6.0, "at 17° from a": 9.7}, "electron_density_of_states_mass_mₑ": 7.7, "effective_density_of_conduction_states_at_300_K_per_cm3": 5.3e+20, "distance_to_the_next_conduction_band_of_its_spin_eV": 0.0, "hole_mass_mₑ": 5.7, "hole_masses_by_direction_mₑ": {"at 12° from the normal to the ab plane": 4.1, "across that direction": 7.0}, "hole_density_of_states_mass_mₑ": 8.1, "effective_density_of_valence_states_at_300_K_per_cm3": 5.8e+20, "distance_to_the_next_valence_band_of_its_spin_eV": 0.0}, "structure": {"cell": {"a": 5.502, "b": 5.567, "c": 9.533, "beta": 125.19}, "sites": [["Sr", "2a", 0, 0.2231, 0], ["Ca", "2a", 0.4825, 0.2964, 0.497], ["Ni", "2a", 0.2444, 0.2474, 0.7492], ["W", "2a", 0.7458, 0.2488, 0.2504], ["O", "2a", 0.0674, 0.0519, 0.2906], ["O", "2a", 0.4443, 0.462, 0.2193], ["O", "2a", 0.5091, 0.0318, 0.7074], ["O", "2a", 0.5632, 0.2711, 0.009], ["O", "2a", 0.9023, 0.2364, 0.49], ["O", "2a", 0.9916, 0.4806, 0.7847]], "relaxed_in": "r²SCAN+U (U = 2.4 eV on Ni and 3 eV on W)", "starting_structure": "a calculated one from the Alexandria database"}, "ground_state": {"method": "r²SCAN+U", "program": "dft", "energy_above_hull_meV_per_atom": 12, "magnetic_order": "antiferromagnetic"}, "notes_on_the_results": {"notes": ["Two bands of one spin meet at the valence top, to within 5 meV.", "The magnetic cell is twice as large as the crystal's primitive cell. That folds the bands, so the next band can be the same one, brought from another wavevector.", "The remaining notes are on the crystal's structure and ground state.", "The ground state's band edges weren't searched for again with spin–orbit coupling, so its gap with that may be too wide."], "on_the_method": {"known_error": "We have no test on magnets or on bands as narrow as its electrons' and holes', whose masses depend strongly on the functional and the U, and whose real carriers often hop as small polarons."}}, "run_times": {"this_property": ["r²SCAN+U single point with band energies, 10 runs (40 atoms, 80 k-points, spin-polarised): from 44 s (bands at 1 k-point) to 7.5 min (bands at 160 k-points) on 16 vCPUs (AMD EPYC), summing to 37 min.", "BoltzTraP2, band interpolation and Boltzmann transport (40 atoms, 44 bands, 530 irreducible k-points): 13 s on 4 vCPUs (AMD EPYC).", "Together these used 9.8 vCPU-hours."]}}